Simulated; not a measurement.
{"formula": "TlTmGeCl6", "space_group": "P312", "property": "refractive index and optical absorption", "method": {"name": "r²SCAN+rVV10 by independent particles, moved to HSE06's gap, without excitons, local fields, phonons or spin–orbit coupling", "program": "our DFT code", "known_error": "We have no test with 4f electrons held in the core, and in our tests on 54 other crystals with direct gaps over 1.2 eV, it missed the refractive index measured below the gap by 3% on average."}, "notes": ["The 4f electrons of Tm are held in the core, so every transition from or to them is missing, and the real crystal can absorb light below these onsets.", "The onsets share the error of HSE06's gap. In our tests on ten halides of Tl or Pb, HSE06 without spin–orbit coupling missed the measured gap by 0.3 eV on average, either way.", "In our tests on five halides of Tl or Pb, HSE06's gap with the coupling was 0.4 to 1.0 eV narrower than the measured one.", "Coordinates of k are in the reciprocal axes of the conventional cell.", "The remaining notes are on the crystal's structure and ground state.", "Tm is calculated as trivalent, with its 4f electrons held in the core, so their moment and levels are left out. Its PAW file is pslibrary's, regenerated with an added f projector that was set by agreement with VASP.", "Tm's empty 4f level may really lie below the conduction band, and narrow the gap.", "The gap in r²SCAN+rVV10 is usually too narrow, unless a real 4f level lies inside it.", "With spin–orbit coupling a gap in r²SCAN+rVV10 is usually too narrow, so it needn't be nearer the real one than the gap without.", "The ground state's values with spin–orbit coupling are our DFT code's without it, plus the changes that VASP finds in r²SCAN, since our DFT code can't add it with our PAW files that hold 4f electrons in the core."], "caution": "Some of these results are doubtful; see the notes after them.", "structure": {"cell": {"a": 6.869, "c": 6.616}, "sites": [["Tl", "1a", 0, 0, 0], ["Tm", "1d", "1/3", "2/3", 0.5], ["Ge", "1f", "2/3", "1/3", 0.5], ["Cl", "6l", 0.0068, 0.3787, 0.2739]], "relaxed_in": "r²SCAN+rVV10", "starting_structure": "a calculated one from the Alexandria database"}, "values": {"refractive_index_at_long_wavelengths": 1.92, "electronic_permittivity": 3.68, "refractive_index_at_589_nm": 1.98, "refractive_index_at_589_nm_by_polarisation": {"across c": 1.99, "along c": 1.95}, "birefringence_at_long_wavelengths": 0.03, "birefringence_at_589_nm": 0.035, "abbe_number": 22, "onset_of_direct_absorption_at_1_per_μm_eV": 4.79, "onset_above_band_gap_eV": 0.2, "onset_of_direct_absorption_at_10_per_μm_eV": 4.83, "direct_absorption_at_589_nm_per_μm": 0, "efficiency_of_an_ideal_solar_cell_0.5_μm_thick_by_direct_absorption_percent": 0.0}, "ground_state": {"method": "r²SCAN+rVV10", "program": "our DFT code", "energy_above_hull_meV_per_atom": 37, "magnetic_order_without_4f_moments": "none"}, "notes_on_the_results": {"notes": ["Every transition is moved up by 0.62 eV, which makes the least direct gap 4.79 eV, as in HSE06. The band gap in HSE06 is 4.58 eV, and without phonons nothing is absorbed between the two.", "The transition across r²SCAN+rVV10's least direct gap, at a point near k = (0.67, −0.33, 0.1), is allowed: its Kane energy 2|p|²/m is 1.87 eV, as a mean over polarisations (2.8 across c and 0.00 along c).", "The polarisations' onsets lie close together: their spread, from where one reaches 1 per μm to where all do, is 0.02 eV.", "Up to 12 eV, the mean ε₂, smoothed by 0.1 eV, has peaks of 6.4 at 5.3 eV, 6.1 at 7.0 eV and 3.1 at 10.9 eV.", "Spin–orbit coupling, which is left out, narrows the least direct gap by an estimated 0.16 eV, and may move the onsets by as much.", "The remaining notes are on the crystal's structure and ground state.", "The ground state's band edges weren't searched for again with spin–orbit coupling, so its gap with that may be too wide."]}, "run_times": {"this_property": ["Our DFT code, HSE06 single point with band energies (9 atoms, 3×3×3 k-mesh, bands at 5 k-points): 32 s on 16 vCPUs (AMD EPYC).", "Our DFT code, r²SCAN+rVV10 single point with independent-particle optics (9 atoms, 80 k-points, 93 bands, k·p interpolation between the k-points): 60 s on 4 vCPUs (Intel Xeon).", "Our DFT code, r²SCAN+rVV10 single point with independent-particle optics (9 atoms, 80 k-points, 1 k-point for the optics, 29 empty bands): 49 s on 4 vCPUs (Intel Xeon).", "Together these used 16 vCPU-minutes."]}}